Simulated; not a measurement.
{"formula": "Sr2USe4", "space_group": "Pbam", "property": "Bader charges", "method": {"name": "r²SCAN+rVV10, with Bader's analysis of the density", "program": "our DFT code", "known_error": "In our tests on over 100 crystals, our DFT code's and VASP's mean charges of an element differed by 0.01 e in the median, and by about 0.3 e at most, in perchlorates, where our DFT code's match a calculation with all the electrons."}, "notes": ["A Bader charge is not an oxidation state: in a salt it's usually smaller, and in an alloy it also counts how the atoms share the space.", "Our own script averages the atoms' charges, and gives any maximum of the density on a bond between two like atoms of a non-metal or metalloid to those atoms.", "The values leave out spin–orbit coupling.", "The remaining notes are on the crystal's structure and ground state.", "A partly filled 5f shell has several states in r²SCAN, and a calculation can end in one that is up to 0.1 eV per atom above the lowest, with another gap and another ranking of the magnetic orders.", "The ground state's moments on uranium are the spins alone, without the orbital moments that spin–orbit coupling brings. The real moments on uranium, and their order, may be quite different, or they may vanish.", "r²SCAN puts the filled 5f levels of uranium too high and the empty ones too low, so the real gap may be much wider than r²SCAN's.", "With spin–orbit coupling a gap in r²SCAN+rVV10 is usually too narrow, so it needn't be nearer the real one than the gap without.", "r²SCAN+rVV10 can choose the wrong magnetic order, or give one to a crystal that really has none."], "caution": "The crystal's structure or ground state is in some doubt; see the notes after the results.", "structure": {"cell": {"a": 7.658, "b": 12.487, "c": 4.388}, "sites": [["Sr", "4g", 0.088, 0.3169, 0], ["U", "2b", 0, 0, 0.5], ["Se", "4g", 0.2345, 0.0488, 0], ["Se", "4h", 0.1319, 0.7928, 0.5]], "relaxed_in": "r²SCAN+rVV10", "starting_structure": "a calculated one from the Alexandria database"}, "values": {"mean_charges_e": {"Sr": 1.52, "U": 2.01, "Se": -1.26}, "mean_basin_volumes_Å3": {"Sr": 19.8, "U": 21.1, "Se": 37.2}}, "ground_state": {"method": "r²SCAN+rVV10", "program": "our DFT code", "energy_above_hull_meV_per_atom": 19, "magnetic_order": "antiferromagnetic", "kind_of_order_is_decided_in_this_method": false}, "notes_on_the_results": {"notes": ["The remaining notes are on the crystal's structure and ground state.", "The magnetic order is undecided, since the lowest states are too close to rank with confidence.", "The gap depends on the order: in r²SCAN+rVV10 and on the same k-points, another state, with a net moment of 2.0 μB per formula unit, has a gap that is 0.08 eV narrower."]}, "run_times": {"this_property": ["Our DFT code, r²SCAN+rVV10 single point with Bader charges (14 atoms, 135 k-points, spin-polarised): 4.0 min on 16 vCPUs (Intel Xeon)."]}}